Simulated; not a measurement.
{"material": "amorphous SiO₂/largely crystalline HfO₂ with an oxide layer of 75% Ti and 25% Lu", "family": "dipole layers between amorphous silica and largely crystalline hafnia", "design": {"dopant": "Ti", "codopant": "Lu", "share": 25}, "added_cations_1e14_per_cm2": {"Lu": 1.81, "Ti": 5.44}, "method": "Learned potentials made this structure. NEP89 quenched the two films, and PET-MAD relaxed them, and then, with every mass set to 25 u, melted the middle of the stack at 5000 K, held it at 3200 K for 4.5 ps, cooled it to 1400 K in 9 ps and then to 100 K, and relaxed it. r²SCAN at 500 eV (PAW, Γ point, dipole correction) then relaxed it for up to 12 steps, towards 0.12 eV/Å. Atoms tagged 0 stayed where the potentials put them, and those tagged 2 moved as one body. The undoped stacks' and crystalline oxides' values were calculated beforehand in the DFT code, with the same PAW files. A threshold shift is the vacuum step of a blank, which is the same stack with a layer of HfO₂, less this stack's.", "check_against_measurements": "This method missed its check: for six elements, differences between mean shifts were 0.32 V off, where 0.25 was allowed and predicting no change gives 0.44. That supports a large change's direction, and not its size. The other quantities are unchecked. No measured shift was compared for Lu. Measured with Ti alone, in other stacks: about +0.25 V for 1 nm of its oxide (Maeng et al., Applied Physics Letters 96, 082905, 2010).", "limits": "There is no silicon channel, gate metal or fixed charge, and the layer was put at the interface by hand. The potentials have no explicit long-range electrostatics. PET-MAD's energies favour large dipoles more than r²SCAN's do, so it probably exaggerates differences between layers. The slab's free faces can set its gap. The melt's height is fixed by an assumed volume for each oxide, which the added thickness mostly repeats.", "note": "This is one small glass. Its step scatters from glass to glass by 0.6 to 1.2 V, depending on the layer, so only the mean of many is a prediction. A state's shares are as the DFT code divides it among the atoms, and another division would give other shares.", "zero_of_the_shifts": "The blank only adds HfO₂ to HfO₂, which should shift nothing, yet its vacuum step lies 0.26 ± 0.05 V from that of the stack with no layer, for an unknown cause. So the zero of these shifts is unsure by about that much, and those from the blank were mostly more negative than the measured ones. This layer's mean shift is negative from the blank and positive from the stack with no layer, so the calculation doesn't show which way it moves a threshold.", "threshold_shift_of_all_cells_V": {"mean": -0.099, "standard_error": 0.064, "cells": 126, "mean_from_the_stack_with_no_layer": 0.167}, "r2SCAN": {"vacuum_step_hafnia_less_silica_eV": -2.395, "slab_gap_eV": 2.693, "highest_filled_state_shares": {"Si": 0.03, "O": 0.92, "Hf": 0.0, "Ti": 0.02, "Lu": 0.03}, "lowest_empty_state_shares": {"Si": 0.0, "O": 0.22, "Hf": 0.05, "Ti": 0.72, "Lu": 0.0}, "threshold_shift_V": 0.542, "largest_force_left_eV_per_angstrom": 0.104, "dopants": {"Lu": {"effective_coordination_number": 4.8, "oxygen_bond_angstrom": 2.173, "share_of_its_oxygens_on_Si": 0.45, "share_of_its_oxygens_on_Hf": 0.55}, "Ti": {"effective_coordination_number": 4.2, "oxygen_bond_angstrom": 1.852, "share_of_its_oxygens_on_Si": 0.26, "share_of_its_oxygens_on_Hf": 0.61}}, "Si_O_Si_bridges": 40, "oxygens_on_one_Si": 16, "O_O_bonds": 0}, "structure_from_the_learned_potentials": {"cell_angstrom": [10.5, 10.5, 29.0], "elements": "Si Si Si O O O O O Si O O O O O O O O O Si O Si O O O Si O O O O O Si O Si O O Si Si O Si Si Si O O O Si O O O Si O O Si O Si Si O O O O O O O O Si O O O Si Si O Si Si Hf O O Hf Hf O Hf O O O O O O Hf O Hf O Hf Hf O O Hf Hf O O O O Hf O O Hf O O O O Hf Hf Hf O Hf O O O O O Hf O O O O O Hf O Hf Hf O Hf O O O Hf O Hf O O O O O Hf O O O O Ti O O Ti O O O O O O O Ti Ti Lu Lu Ti O O Ti O O O", "tags": "10100011001001011011010010101011010110001111011001101101000110010101100012212221222112122222121212221112112111221111212111212122111122222121112111111111111111111111111", "positions_angstrom": [[5.828, 0.457, 12.121], [5.356, 6.507, 5.987], [5.463, 1.793, 9.382], [4.18, 5.397, 5.826], [1.628, 4.806, 5.754], [1.114, 8.47, 7.921], [4.731, 2.832, 10.363], [4.725, 4.317, 12.769], [8.049, 5.33, 6.199], [6.78, 2.412, 8.652], [10.232, 9.6, 12.498], [6.089, 2.103, 6.135], [2.906, 4.525, 8.05], [2.265, 10.17, 12.466], [0.042, 10.028, 6.122], [0.401, 4.202, 15.164], [7.484, 7.576, 11.483], [6.75, 5.894, 5.393], [2.981, 5.609, 9.263], [7.166, 0.877, 12.986], [1.043, 8.726, 6.329], [5.385, 8.02, 9.957], [2.514, 9.02, 5.769], [9.442, 9.755, 8.455], [0.179, 1.904, 9.643], [4.476, 9.098, 7.673], [4.598, 1.226, 12.895], [7.927, 3.803, 6.707], [1.11, 8.887, 14.647], [8.487, 1.21, 6.904], [1.29, 4.202, 10.879], [0.876, 0.895, 10.686], [0.017, 8.71, 9.079], [0.032, 4.257, 11.913], [3.513, 2.834, 6.113], [0.978, 10.032, 11.536], [0.011, 2.654, 14.665], [0.571, 7.324, 5.668], [4.574, 1.642, 6.486], [4.758, 7.742, 8.507], [4.137, 3.971, 11.32], [9.315, 2.261, 10.554], [5.925, 0.694, 10.495], [7.985, 4.193, 12.124], [0.358, 5.767, 6.107], [1.002, 3.265, 9.608], [0.949, 8.93, 10.371], [5.62, 6.753, 7.569], [9.351, 6.058, 8.633], [1.632, 5.636, 10.202], [8.973, 5.064, 9.788], [4.083, 9.208, 6.092], [4.157, 5.251, 10.315], [2.615, 8.222, 14.785], [9.804, 0.37, 7.326], [9.638, 7.424, 9.478], [4.896, 7.964, 5.368], [0.142, 5.61, 7.728], [4.504, 1.344, 8.091], [9.47, 2.388, 13.374], [9.002, 9.6, 14.722], [0.369, 1.413, 8.031], [4.37, 0.25, 5.668], [5.939, 7.944, 11.507], [9.456, 5.36, 5.372], [2.968, 7.132, 13.694], [3.315, 7.041, 8.673], [10.157, 8.792, 13.905], [9.188, 3.197, 11.906], [8.207, 6.273, 7.519], [3.06, 4.377, 6.427], [7.349, 2.369, 7.115], [2.982, 0.802, 13.906], [9.888, 5.079, 23.576], [6.391, 7.886, 23.631], [8.132, 9.963, 19.54], [1.142, 9.037, 23.2], [9.89, 10.329, 23.577], [8.139, 3.786, 23.205], [5.218, 6.867, 12.48], [1.14, 7.567, 21.81], [1.138, 5.043, 21.618], [2.889, 5.079, 23.572], [1.0, 8.319, 18.189], [9.978, 3.606, 19.703], [2.89, 1.203, 22.102], [3.682, 3.666, 17.371], [8.142, 9.036, 23.205], [6.387, 2.636, 23.632], [6.389, 1.2, 22.107], [1.139, 3.787, 23.2], [8.137, 2.315, 21.818], [7.431, 5.658, 17.633], [2.891, 6.453, 22.102], [8.06, 4.724, 19.424], [4.648, 10.292, 21.619], [8.213, 0.75, 17.941], [2.891, 7.889, 23.627], [4.645, 5.043, 21.62], [4.64, 3.787, 23.202], [4.759, 1.011, 18.019], [1.726, 5.672, 17.754], [1.15, 9.9, 19.555], [8.14, 7.566, 21.816], [5.653, 5.872, 15.189], [9.835, 7.167, 13.696], [8.139, 5.04, 21.622], [2.897, 7.397, 18.174], [1.21, 4.647, 19.487], [2.808, 1.969, 18.146], [4.642, 7.567, 21.814], [9.888, 1.201, 22.105], [3.015, 8.893, 19.604], [2.8, 6.131, 19.998], [9.579, 1.896, 15.797], [6.466, 0.944, 19.937], [8.139, 10.291, 21.622], [6.631, 2.074, 18.006], [6.389, 5.077, 23.579], [9.883, 0.909, 19.948], [9.906, 6.692, 16.621], [9.859, 8.879, 19.877], [1.138, 10.292, 21.618], [8.025, 0.783, 14.735], [9.893, 7.888, 23.628], [4.718, 10.097, 19.557], [4.644, 9.037, 23.203], [1.138, 2.316, 21.811], [9.927, 2.056, 18.243], [8.307, 3.272, 18.002], [6.439, 6.078, 19.995], [9.761, 6.149, 19.622], [6.391, 6.45, 22.106], [4.64, 2.317, 21.813], [9.889, 6.452, 22.104], [6.39, 10.327, 23.581], [2.891, 10.329, 23.57], [8.306, 5.012, 14.978], [2.888, 2.639, 23.626], [6.161, 3.59, 19.305], [4.519, 4.79, 19.502], [2.927, 0.887, 19.93], [9.89, 2.638, 23.629], [8.248, 8.428, 18.045], [6.353, 0.34, 15.808], [9.83, 7.567, 18.367], [2.869, 3.507, 19.72], [2.776, 7.638, 16.251], [9.849, 5.84, 15.11], [4.561, 6.204, 18.102], [6.357, 3.1, 16.263], [5.632, 9.366, 12.241], [3.345, 1.132, 16.044], [6.346, 8.914, 19.771], [1.13, 0.703, 18.024], [2.568, 3.608, 11.66], [4.427, 5.864, 13.757], [2.292, 4.432, 16.415], [8.812, 6.074, 11.604], [6.32, 7.421, 18.252], [6.829, 4.827, 16.048], [4.73, 8.984, 17.615], [1.412, 1.973, 14.294], [4.668, 10.36, 16.313], [1.127, 3.194, 17.717], [3.11, 4.928, 15.016], [3.708, 9.518, 14.791]]}, "structure_after_r2SCAN": {"cell_angstrom": [10.5, 10.5, 29.0], "elements": "Si Si Si O O O O O Si O O O O O O O O O Si O Si O O O Si O O O O O Si O Si O O Si Si O Si Si Si O O O Si O O O Si O O Si O Si Si O O O O O O O O Si O O O Si Si O Si Si Hf O O Hf Hf O Hf O O O O O O Hf O Hf O Hf Hf O O Hf Hf O O O O Hf O O Hf O O O O Hf Hf Hf O Hf O O O O O Hf O O O O O Hf O Hf Hf O Hf O O O Hf O Hf O O O O O Hf O O O O Ti O O Ti O O O O O O O Ti Ti Lu Lu Ti O O Ti O O O", "tags": "10100011001001011011010010101011010110001111011001101101000110010101100012212221222112122222121212221112112111221111212111212122111122222121112111111111111111111111111", "positions_angstrom": [[6.064, 0.349, 11.988], [5.356, 6.507, 5.987], [5.484, 1.729, 9.342], [4.18, 5.397, 5.826], [1.628, 4.806, 5.754], [1.114, 8.47, 7.921], [4.618, 2.664, 10.313], [4.908, 4.142, 12.566], [8.049, 5.33, 6.199], [6.78, 2.412, 8.652], [10.484, 9.815, 12.463], [6.089, 2.103, 6.135], [2.906, 4.525, 8.05], [2.586, 9.992, 12.166], [0.042, 10.028, 6.122], [0.693, 3.937, 14.845], [7.734, 7.732, 11.244], [6.75, 5.894, 5.393], [2.976, 5.611, 9.248], [7.46, 0.703, 12.752], [1.043, 8.726, 6.329], [5.414, 7.961, 9.95], [2.514, 9.02, 5.769], [9.442, 9.755, 8.455], [0.298, 1.895, 9.599], [4.476, 9.098, 7.673], [4.901, 1.167, 12.804], [7.927, 3.803, 6.707], [1.38, 8.626, 14.31], [8.487, 1.21, 6.904], [1.264, 4.246, 10.863], [1.145, 0.951, 10.595], [0.017, 8.71, 9.079], [-0.028, 4.228, 11.884], [3.513, 2.834, 6.113], [1.193, 10.064, 11.4], [0.325, 2.398, 14.38], [0.571, 7.324, 5.668], [4.574, 1.642, 6.486], [4.758, 7.742, 8.507], [4.11, 3.875, 11.2], [9.411, 2.113, 10.472], [6.04, 0.606, 10.38], [7.886, 3.842, 12.014], [0.358, 5.767, 6.107], [0.994, 3.323, 9.583], [0.976, 8.918, 10.33], [5.62, 6.753, 7.569], [9.351, 6.058, 8.633], [1.645, 5.672, 10.211], [8.944, 5.075, 9.806], [4.083, 9.208, 6.092], [4.179, 5.183, 10.253], [2.866, 7.936, 14.34], [9.804, 0.37, 7.326], [9.673, 7.415, 9.431], [4.896, 7.964, 5.368], [0.142, 5.61, 7.728], [4.504, 1.344, 8.091], [9.652, 2.203, 13.22], [9.22, 9.397, 14.574], [0.369, 1.413, 8.031], [4.37, 0.25, 5.668], [6.167, 7.916, 11.396], [9.456, 5.36, 5.372], [3.26, 6.866, 13.224], [3.315, 7.041, 8.673], [10.367, 8.712, 13.658], [9.209, 3.031, 11.803], [8.207, 6.273, 7.519], [3.06, 4.377, 6.427], [7.349, 2.369, 7.115], [3.271, 0.567, 13.636], [10.188, 4.463, 23.044], [6.692, 7.27, 23.099], [8.434, 9.396, 18.99], [1.442, 8.421, 22.668], [10.19, 9.712, 23.045], [8.439, 3.17, 22.673], [5.763, 6.668, 12.391], [1.44, 6.951, 21.278], [1.439, 4.426, 21.086], [3.189, 4.463, 23.04], [1.312, 7.785, 17.716], [10.309, 3.04, 19.223], [3.19, 0.587, 21.57], [4.029, 3.179, 16.929], [8.442, 8.42, 22.673], [6.687, 2.02, 23.1], [6.689, 0.584, 21.575], [1.44, 3.171, 22.668], [8.438, 1.699, 21.286], [7.869, 5.052, 17.067], [3.191, 5.837, 21.57], [8.36, 4.134, 18.931], [4.948, 9.676, 21.087], [8.538, 0.176, 17.36], [3.191, 7.273, 23.095], [4.946, 4.427, 21.088], [4.94, 3.17, 22.67], [5.039, 0.488, 17.597], [2.006, 5.166, 17.241], [1.461, 9.35, 19.037], [8.441, 6.95, 21.284], [6.033, 5.402, 14.942], [10.071, 7.113, 13.262], [8.439, 4.423, 21.09], [3.2, 6.865, 17.662], [1.512, 4.092, 18.977], [3.11, 1.441, 17.699], [4.943, 6.951, 21.282], [10.188, 0.584, 21.572], [3.338, 8.33, 19.09], [3.083, 5.567, 19.47], [10.034, 1.554, 15.534], [6.816, 0.354, 19.38], [8.439, 9.674, 21.09], [6.944, 1.463, 17.43], [6.69, 4.461, 23.047], [10.172, 0.306, 19.425], [10.287, 6.369, 16.083], [10.155, 8.299, 19.388], [1.438, 9.676, 21.086], [8.278, 0.663, 14.515], [10.193, 7.272, 23.096], [5.043, 9.498, 19.044], [4.944, 8.421, 22.67], [1.438, 1.7, 21.278], [10.261, 1.514, 17.744], [8.579, 2.635, 17.64], [6.759, 5.481, 19.436], [10.065, 5.566, 19.114], [6.692, 5.834, 21.574], [4.941, 1.701, 21.28], [10.189, 5.835, 21.571], [6.691, 9.711, 23.048], [3.192, 9.713, 23.038], [8.694, 4.97, 14.31], [3.188, 2.023, 23.094], [6.404, 3.012, 18.686], [4.805, 4.211, 18.922], [3.211, 0.297, 19.438], [10.19, 2.022, 23.097], [8.566, 7.871, 17.531], [6.582, -0.03, 15.521], [10.144, 7.034, 17.924], [3.165, 2.945, 19.259], [3.069, 7.273, 15.768], [10.315, 5.665, 14.537], [4.855, 5.697, 17.59], [7.221, 2.463, 15.506], [5.769, 9.277, 12.186], [3.57, 0.699, 15.714], [6.66, 8.31, 19.228], [1.45, 0.168, 17.535], [2.549, 3.655, 11.656], [4.74, 5.651, 13.531], [2.593, 3.943, 15.962], [8.557, 5.892, 11.676], [6.66, 6.821, 17.663], [7.368, 4.34, 15.428], [5.08, 8.45, 17.106], [1.749, 1.807, 13.962], [4.938, 9.876, 15.904], [1.458, 2.68, 17.264], [3.399, 4.731, 14.703], [3.988, 9.186, 14.37]]}, "run_times": ["melt and quench of 2 cells with the learned potential PET-MAD, 64 runs (167 atoms): 2,076 to 5,847 s each on 4 vCPUs (AMD EPYC, Intel Xeon).", "r²SCAN relaxation, 128 runs (167 atoms): 122 to 1,165 s each on 16 vCPUs (AMD EPYC, Intel Xeon).", "HSE06 single point, 4 runs (167 atoms): 754 to 1,381 s each on 16 vCPUs (Intel Xeon)."]}